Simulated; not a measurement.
{"material": "amorphous Si₀.₉Ga₀.₁O₁.₄₂N₀.₃₅ on 4H-SiC", "family": "amorphous insulators on GaN and silicon carbide", "design": {"channel": "4H-SiC", "host": "Si", "guest": "Ga", "share": 0.1, "nitrogen": 0.2}, "what": "one cell of amorphous Si₀.₉Ga₀.₁O₁.₄₂N₀.₃₅", "formula": "Ga4N16O60Si39", "method": "Quenched from the melt with the learned potential PET-MAD, which also gave the vibrations, and relaxed with its cell in r²SCAN (our DFT code). The gap with vibrations is from one snapshot, so its difference from the gap at rest is noisy. A gap is at Γ. It passes over one filled level for every 20 anions, and up to as many empty ones that are spread over fewer than ten atoms. The optical permittivity is from r²SCAN in VASP.", "check_against_measurements": {"summary": "Barriers for holes were compared with 18 photoemission values from three groups, mostly of simple oxides on GaN. A change of insulator within one group's values was 0.63 eV off, against 1.03 eV for predicting no change, but among the metal oxides alone it was hardly better than predicting no change. Barriers for electrons failed the same check (1.6 eV off, no better than no change), and oxynitrides, the interface's own dipole and the other properties are unchecked.", "properties": {"barrier for holes": {"bar": "missed, with an error in a change of 0.63 eV, where 0.5 was allowed and predicting no change gives 1.03", "least_change_taken_as_resolved": "0.65 eV"}}, "failed": {"barrier for electrons": "an error in a change of 1.63 eV, against a bar of 0.50 and 1.60 for predicting no change"}}, "known_limit": "Against 12 measured cases on GaN and SiC, ten of this method's conduction edges were within about 0.8 eV, as often high as low. MgO's was about 3 eV too low, and that of an oxide of Al and Ti 1.5 eV too high. So a change in the barrier for electrons between insulators was no better than predicting none.", "caveats": ["By our own rule, a cell is partly crystallised if its cations' strongest Bragg peak is over half a perfect crystal's. Glassy ones have 0.15 to 0.4 of it, and some lie between.", "The hybrid's gaps of these glasses can miss those of real films by about 2 eV either way. Silica's is 9.9 eV against a measured 8.9 (Afanas'ev and Stesmans, 2000), and MgO's barriers on GaN are 2.3 eV for holes and 0.1 for electrons, against a measured 1.2 and 2.8 (Supardan and colleagues, 2019)."], "quench_ps": 13.8, "partly_crystallised": false, "density_g_cm3": 2.669, "optical_permittivity_zz": 2.601, "gap_ev": {"r2scan": 5.223, "hse06": 6.268, "dielectric_dependent_pbe0": 8.321, "dielectric_dependent_pbe0_with_vibrations": 6.789}, "cations": {"Ga": {"anions_around": 3.25, "median_bond_angstrom": 1.866}, "Si": {"anions_around": 4.0, "median_bond_angstrom": 1.635}}, "largest_force_left_ev_angstrom": 0.035, "structure_from_learned_potential": {"lattice_angstrom": [[11.717, 0.0, 0.0], [0.0, 11.717, 0.0], [0.0, 0.0, 11.717]], "sites_fractional": [["O", 0.2329, 0.1837, 0.5211], ["Si", 0.2871, 0.7995, 0.155], ["O", 0.2831, 0.5066, 0.0496], ["O", 0.7232, 0.9299, 0.7328], ["Si", 0.8749, 0.5176, 0.2482], ["O", 0.1982, 0.3501, 0.9039], ["Si", 0.8172, 0.5097, 0.6554], ["O", 0.6974, 0.6763, 0.4703], ["O", 0.5065, 0.8048, 0.4034], ["Ga", 0.055, 0.5863, 0.7573], ["O", 0.38, 0.7214, 0.082], ["O", 0.432, 0.969, 0.5356], ["N", 0.1936, 0.2288, 0.3135], ["O", 0.7964, 0.8388, 0.3535], ["O", 0.2254, 0.0994, 0.1105], ["O", 0.3382, 0.9903, 0.9363], ["N", 0.701, 0.2653, 0.4749], ["O", 0.0683, 0.4069, 0.7142], ["Si", 0.7101, 0.1839, 0.6028], ["Si", 0.729, 0.3484, 0.8209], ["O", 0.2865, 0.3973, 0.6677], ["O", 0.7738, 0.2804, 0.9318], ["O", 0.8798, 0.8512, 0.5991], ["O", 0.681, 0.5394, 0.6351], ["O", 0.1452, 0.3789, 0.4916], ["Si", 0.6102, 0.5867, 0.5258], ["Si", 0.4409, 0.4867, 0.3574], ["O", 0.1422, 0.6338, 0.4344], ["Si", 0.2811, 0.1898, 0.1982], ["Ga", 0.906, 0.002, 0.0917], ["O", 0.0657, 0.5053, 0.0005], ["Si", 0.494, 0.7356, 0.0051], ["O", 0.3635, 0.3803, 0.4065], ["Ga", 0.6014, 0.1526, 0.4203], ["Si", 0.3809, 0.424, 0.1065], ["O", 0.9646, 0.949, 0.2297], ["N", 0.1449, 0.2189, 0.7084], ["Si", 0.0109, 0.0084, 0.8682], ["O", 0.2389, 0.0032, 0.4004], ["Si", 0.804, 0.7089, 0.391], ["O", 0.2273, 0.9905, 0.6178], ["N", 0.0164, 0.5637, 0.2407], ["O", 0.4978, 0.6583, 0.5658], ["Si", 0.472, 0.0563, 0.6516], ["O", 0.5622, 0.4942, 0.4296], ["Si", 0.8342, 0.9465, 0.276], ["O", 0.8481, 0.4389, 0.5396], ["Si", 0.1318, 0.8298, 0.7543], ["N", 0.3579, 0.8991, 0.2252], ["Si", 0.303, 0.5219, 0.7295], ["Si", 0.1462, 0.5992, 0.298], ["O", 0.9223, 0.251, 0.4496], ["O", 0.0806, 0.7545, 0.8624], ["O", 0.0398, 0.0778, 0.4504], ["N", 0.2997, 0.7905, 0.5033], ["Si", 0.0993, 0.3045, 0.8185], ["Si", 0.2926, 0.9343, 0.5069], ["O", 0.7959, 0.6231, 0.2856], ["O", 0.4529, 0.7957, 0.8872], ["O", 0.1296, 0.0611, 0.9203], ["O", 0.8323, 0.406, 0.3176], ["O", 0.7121, 0.2539, 0.7203], ["Si", 0.1651, 0.3458, 0.6242], ["Si", 0.5129, 0.4923, 0.9023], ["O", 0.3701, 0.1434, 0.6871], ["N", 0.5821, 0.1179, 0.5879], ["O", 0.9907, 0.29, 0.8961], ["Si", 0.2209, 0.0027, 0.0117], ["O", 0.5953, 0.8088, 0.0639], ["O", 0.8675, 0.5106, 0.1078], ["Si", 0.1923, 0.4828, 0.9494], ["Si", 0.0587, 0.8091, 0.9961], ["Si", 0.7747, 0.9428, 0.6079], ["N", 0.7599, 0.9575, 0.154], ["N", 0.5524, 0.0219, 0.3479], ["O", 0.2072, 0.4723, 0.2944], ["O", 0.2669, 0.8461, 0.7759], ["O", 0.8251, 0.4348, 0.7707], ["O", 0.3162, 0.307, 0.1365], ["Si", 0.4212, 0.7158, 0.4639], ["Si", 0.9469, 0.7304, 0.5928], ["O", 0.4223, 0.5181, 0.7981], ["Si", 0.3809, 0.9003, 0.8398], ["Si", 0.554, 0.9235, 0.451], ["O", 0.2774, 0.6055, 0.6202], ["N", 0.1991, 0.5608, 0.8252], ["O", 0.468, 0.4059, 0.0013], ["Si", 0.9928, 0.5734, 0.0951], ["O", 0.9135, 0.158, 0.0693], ["N", 0.0944, 0.7466, 0.6332], ["N", 0.9152, 0.618, 0.6829], ["O", 0.8255, 0.0593, 0.361], ["N", 0.1834, 0.8639, 0.0556], ["O", 0.0528, 0.9432, 0.7517], ["O", 0.9969, 0.7058, 0.0611], ["N", 0.9623, 0.9142, 0.9674], ["Si", 0.4499, 0.0052, 0.2326], ["Si", 0.9052, 0.114, 0.4604], ["Ga", 0.7724, 0.9997, 0.856], ["Si", 0.2002, 0.692, 0.5442], ["N", 0.8971, 0.0966, 0.8463], ["O", 0.5435, 0.6114, 0.9646], ["O", 0.5326, 0.0166, 0.1229], ["O", 0.9217, 0.6883, 0.4633], ["N", 0.8212, 0.0822, 0.5808], ["O", 0.3948, 0.1339, 0.2504], ["O", 0.6655, 0.9063, 0.5271], ["Si", 0.1662, 0.1224, 0.4129], ["Si", 0.239, 0.1275, 0.6485], ["O", 0.6178, 0.423, 0.8471], ["O", 0.2089, 0.6996, 0.2249], ["Si", 0.8209, 0.3444, 0.4412], ["Si", 0.226, 0.3623, 0.3763], ["Si", 0.6398, 0.9427, 0.0773], ["Si", 0.8911, 0.2063, 0.9442], ["O", 0.66, 0.9972, 0.9521], ["O", 0.3837, 0.6123, 0.3807], ["O", 0.4688, 0.963, 0.7517], ["O", 0.4486, 0.4716, 0.2193]]}, "structure_after_r2scan": {"lattice_angstrom": [[11.544, -0.182, -0.247], [-0.182, 11.74, -0.101], [-0.247, -0.101, 11.752]], "sites_fractional": [["O", 0.2518, 0.1801, 0.518], ["Si", 0.2833, 0.7972, 0.1537], ["O", 0.28, 0.5041, 0.0515], ["O", 0.7342, 0.9151, 0.7306], ["Si", 0.8686, 0.5152, 0.2454], ["O", 0.1972, 0.3512, 0.8981], ["Si", 0.8175, 0.5153, 0.6593], ["O", 0.6994, 0.6817, 0.4687], ["O", 0.5017, 0.8076, 0.3997], ["Ga", 0.0524, 0.6064, 0.767], ["O", 0.3732, 0.718, 0.0823], ["O", 0.4334, 0.9683, 0.539], ["N", 0.1942, 0.2232, 0.3109], ["O", 0.8026, 0.8352, 0.3431], ["O", 0.2203, 0.0928, 0.1133], ["O", 0.3427, 0.9879, 0.9454], ["N", 0.7012, 0.2658, 0.479], ["O", 0.0647, 0.3985, 0.7039], ["Si", 0.7161, 0.1872, 0.6077], ["Si", 0.7334, 0.3572, 0.826], ["O", 0.2857, 0.4036, 0.6661], ["O", 0.7788, 0.2838, 0.9329], ["O", 0.8849, 0.8564, 0.5863], ["O", 0.6808, 0.5447, 0.6355], ["O", 0.1445, 0.3695, 0.4858], ["Si", 0.6116, 0.5931, 0.5255], ["Si", 0.4397, 0.4878, 0.3555], ["O", 0.1415, 0.6271, 0.4343], ["Si", 0.2803, 0.1883, 0.1977], ["Ga", 0.9141, 0.0069, 0.0934], ["O", 0.0585, 0.4999, 0.999], ["Si", 0.4911, 0.7337, 0.0137], ["O", 0.3626, 0.3811, 0.4032], ["Ga", 0.5937, 0.1564, 0.4263], ["Si", 0.3783, 0.4211, 0.1046], ["O", 0.9753, 0.9552, 0.232], ["N", 0.1495, 0.2161, 0.6996], ["Si", 0.0067, 0.0075, 0.866], ["O", 0.2363, 0.9981, 0.3976], ["Si", 0.8026, 0.7077, 0.3846], ["O", 0.2272, 0.9893, 0.6152], ["N", 0.0102, 0.568, 0.2348], ["O", 0.5, 0.6637, 0.5638], ["Si", 0.4774, 0.0545, 0.6594], ["O", 0.5632, 0.4973, 0.4295], ["Si", 0.8435, 0.9481, 0.2766], ["O", 0.8482, 0.4421, 0.5461], ["Si", 0.131, 0.8377, 0.7489], ["N", 0.355, 0.9043, 0.2176], ["Si", 0.2991, 0.5261, 0.7341], ["Si", 0.1443, 0.5969, 0.297], ["O", 0.9234, 0.2552, 0.4574], ["O", 0.0739, 0.7582, 0.853], ["O", 0.0455, 0.0849, 0.4597], ["N", 0.299, 0.7894, 0.5015], ["Si", 0.0979, 0.3014, 0.8062], ["Si", 0.2907, 0.9325, 0.5058], ["O", 0.7865, 0.6168, 0.2818], ["O", 0.455, 0.7957, 0.8951], ["O", 0.1316, 0.0537, 0.9205], ["O", 0.8335, 0.4062, 0.3218], ["O", 0.7196, 0.2664, 0.7201], ["Si", 0.1634, 0.3448, 0.6196], ["Si", 0.5138, 0.4925, 0.9087], ["O", 0.3775, 0.1406, 0.6965], ["N", 0.586, 0.1169, 0.5944], ["O", 0.9907, 0.2829, 0.8823], ["Si", 0.2225, 0.9959, 0.0146], ["O", 0.5921, 0.8076, 0.0825], ["O", 0.8562, 0.5027, 0.1045], ["Si", 0.1857, 0.4808, 0.9487], ["Si", 0.0485, 0.8051, 0.9894], ["Si", 0.7807, 0.9446, 0.6088], ["N", 0.7675, 0.9635, 0.1534], ["N", 0.5485, 0.0247, 0.3512], ["O", 0.198, 0.4679, 0.2918], ["O", 0.2673, 0.8504, 0.7794], ["O", 0.8274, 0.4504, 0.78], ["O", 0.3099, 0.305, 0.134], ["Si", 0.4195, 0.7172, 0.4614], ["Si", 0.9465, 0.7345, 0.5872], ["O", 0.4217, 0.5224, 0.8044], ["Si", 0.3864, 0.9016, 0.8474], ["Si", 0.5519, 0.9268, 0.4513], ["O", 0.2758, 0.6122, 0.6283], ["N", 0.1948, 0.5615, 0.8284], ["O", 0.4647, 0.4037, 0.0015], ["Si", 0.9831, 0.5679, 0.0893], ["O", 0.9243, 0.1604, 0.0645], ["N", 0.0961, 0.7533, 0.6281], ["N", 0.9148, 0.628, 0.6814], ["O", 0.8328, 0.055, 0.3669], ["N", 0.177, 0.858, 0.0525], ["O", 0.0472, 0.9451, 0.7488], ["O", 0.9843, 0.6972, 0.0439], ["N", 0.9523, 0.9113, 0.9623], ["Si", 0.4517, 0.0094, 0.2293], ["Si", 0.9094, 0.1179, 0.4689], ["Ga", 0.7773, 0.9734, 0.8659], ["Si", 0.199, 0.6918, 0.5454], ["N", 0.8898, 0.0896, 0.8465], ["O", 0.5438, 0.6114, 0.9768], ["O", 0.5381, 0.0205, 0.1244], ["O", 0.923, 0.686, 0.4582], ["N", 0.8263, 0.0867, 0.5868], ["O", 0.4006, 0.1393, 0.2458], ["O", 0.6688, 0.9094, 0.5235], ["Si", 0.1716, 0.1202, 0.4121], ["Si", 0.2461, 0.128, 0.6455], ["O", 0.6202, 0.4269, 0.8549], ["O", 0.2077, 0.6978, 0.2259], ["Si", 0.8217, 0.3468, 0.4455], ["Si", 0.2228, 0.3594, 0.3722], ["Si", 0.6406, 0.9417, 0.0813], ["Si", 0.892, 0.2036, 0.939], ["O", 0.6565, 0.9764, 0.9501], ["O", 0.3803, 0.6106, 0.3781], ["O", 0.4735, 0.962, 0.7588], ["O", 0.4494, 0.4711, 0.2188]]}, "run_times": ["r²SCAN and HSE06 on the channel's crystal in our DFT code (8 atoms): 8 s on 16 vCPUs (Intel Xeon).", "melt, quench and vibrations of the glass with PET-MAD, 6 runs (119 atoms): 2,761 to 3,071 s each on 4 vCPUs (AMD EPYC).", "r²SCAN relaxation of the glass in our DFT code, 5 runs (119 atoms): 201 to 391 s each on 16 vCPUs (Intel Xeon).", "levels of the glass in our DFT code, once with HSE06 and twice with dielectric-dependent PBE0, 5 runs (119 atoms): 186 to 902 s each on 16 vCPUs (AMD EPYC, Intel Xeon).", "r²SCAN relaxation of the glass in our DFT code, with no result: 1,004 s on 16 vCPUs (Intel Xeon).", "melt and quench of the insulator on the channel with PET-MAD, 10 runs (290 atoms): 776 to 1,703 s each on 16 vCPUs (AMD EPYC, Intel Xeon).", "r²SCAN relaxation of the stack in our DFT code, 10 runs (386 atoms): 188 to 549 s each on 16 vCPUs (Intel Xeon)."]}